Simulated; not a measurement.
{"formula": "Sm3(BO3)S3", "space_group": "P-1", "property": "phonon spectrum", "method": {"name": "harmonic phonons by finite displacements in r²SCAN", "program": "Our DFT code for the forces and phonopy 4.13 for the interpolation, with our own scripts for the force constants and sums", "known_error": "In our tests of r²SCAN on insulators without moments, the highest optical frequency at Γ, without any longitudinal shift, was typically 1.3% from the measured one (91 crystals) and the entropy at 298 K 1.2% (62), with nine in ten within about 6 and 4%, but one soft polar mode was 30% too low."}, "notes": ["The force constants are from frozen waves at 8 distinct wavevectors, on a superlattice that is at least 8 Å across.", "The LO–TO splitting is from Born charges and ε∞ found by perturbation theory in our DFT code with r²SCAN.", "The optical frequencies at Γ are without the shift of the longitudinal modes.", "On a superlattice under 10 Å across the displacements may be off by 5% or more, since it has few of the long waves on which they rest.", "The sums over the modes are given whether or not the crystal survives to each temperature, and leave out anharmonicity and thermal expansion.", "The sums also lack the part of the 4f electrons that are held in the core.", "An instability between the calculated wavevectors could be missed, as could a weak one to a uniform strain.", "The Debye temperature is that of a Debye spectrum with the same mean frequency, and can lie far from the usual one, which rests on the sound waves.", "The dispersion's lines are in the reciprocal axes of the conventional cell, and run from Γ up to the wave that doubles the primitive cell. A point with * is interpolated, which is least sure for the lowest branches, and can make a real mode imaginary. At ζ = 0 the longitudinal modes have their shift for that direction. On a superlattice under 10 Å across, a low mode with * can be off by half or more, as one was in our test of HfVGe.", "Wavevectors q are in the reciprocal axes of the conventional cell.", "Our tests of these vibrations against measurement had no crystal with a partly filled 4f shell in the core.", "The remaining notes are on the crystal's structure and ground state.", "Sm is calculated as trivalent, with its 4f electrons held in the core, so their moment and levels are left out. Its PAW file is pslibrary's, regenerated with an added f projector that was set by agreement with VASP.", "Sm's empty 4f level may really lie below the conduction band, and narrow the gap.", "The gap in r²SCAN is typically 20 to 30% too narrow, by our tests."], "values": {"has_imaginary_modes": false, "highest_frequency_cm-1": 1339, "optical_frequencies_at_gamma_cm-1": [67, 68, 72, 76, 84, 85, 87, 93, 99, 111, 121, 122, 134, 144, 166, 170, 172, 177, 193, 202, 204, 204, 210, 211, 220, 222, 236, 237, 242, 244, 249, 254, 261, 268, 270, 274, 278, 302, 306, 319, 321, 349, 359, 365, 394, 600, 601, 608, 617, 717, 727, 930, 931, 1229, 1236, 1294, 1299], "highest_longitudinal_frequency_at_gamma_cm-1": 1339, "frequencies_at_zone_boundary_cm-1": {"q = (0, 0, 1/2)": [39, 40, 42, 44, 72, 74, 79, 85, 86, 86, 87, 94, 100, 113, 122, 129, 158, 168, 170, 173, 177, 194, 201, 203, 211, 213, 215, 219, 237, 240, 240, 245, 245, 254, 259, 265, 269, 279, 284, 288, 296, 315, 320, 323, 358, 362, 374, 394, 601, 602, 611, 617, 723, 727, 930, 931, 1237, 1238, 1294, 1318], "q = (0, 1/2, 0)": [48, 51, 59, 61, 74, 77, 78, 82, 88, 94, 100, 108, 114, 118, 128, 136, 139, 145, 156, 166, 178, 195, 200, 203, 207, 210, 219, 225, 233, 239, 240, 246, 247, 249, 259, 267, 270, 276, 285, 301, 310, 312, 326, 330, 351, 358, 368, 387, 602, 602, 610, 616, 719, 726, 930, 931, 1229, 1238, 1292, 1329], "q = (0, 1/2, 1/2)": [49, 53, 65, 67, 70, 73, 74, 80, 84, 87, 98, 114, 121, 128, 130, 134, 134, 138, 156, 168, 176, 192, 200, 204, 208, 215, 220, 222, 233, 237, 242, 243, 246, 248, 260, 269, 274, 276, 286, 299, 310, 311, 317, 329, 352, 357, 369, 387, 602, 603, 611, 615, 720, 726, 930, 931, 1229, 1241, 1291, 1326], "q = (1/2, 1/2, 1/2)": [66, 80, 83, 88, 90, 93, 103, 103, 105, 109, 117, 122, 130, 132, 132, 142, 144, 147, 176, 183, 188, 189, 200, 203, 208, 209, 214, 224, 228, 231, 236, 242, 244, 250, 263, 265, 265, 276, 281, 281, 296, 296, 314, 318, 334, 336, 363, 371, 592, 601, 623, 624, 720, 733, 932, 934, 1250, 1261, 1280, 1282], "q = (1/2, 1/2, 0)": [67, 83, 84, 88, 90, 92, 101, 104, 105, 108, 117, 118, 127, 128, 137, 139, 149, 149, 176, 180, 187, 194, 197, 202, 206, 212, 213, 227, 227, 231, 240, 242, 248, 249, 257, 265, 268, 271, 283, 286, 292, 296, 311, 319, 333, 338, 363, 371, 593, 600, 624, 624, 721, 733, 932, 934, 1250, 1261, 1280, 1281], "q = (1/2, 0, 0)": [73, 82, 84, 87, 90, 92, 93, 95, 102, 107, 115, 120, 129, 129, 138, 140, 156, 156, 179, 181, 186, 191, 200, 207, 215, 219, 228, 228, 230, 230, 236, 237, 243, 244, 249, 256, 266, 275, 281, 283, 286, 296, 317, 320, 336, 339, 364, 371, 593, 600, 621, 624, 721, 733, 932, 935, 1248, 1264, 1280, 1282], "q = (1/2, 0, 1/2)": [75, 77, 82, 84, 88, 90, 93, 96, 109, 109, 117, 118, 129, 134, 140, 142, 150, 151, 178, 186, 188, 199, 200, 201, 209, 221, 223, 227, 228, 231, 235, 237, 242, 251, 254, 257, 267, 272, 277, 283, 289, 298, 313, 324, 336, 337, 364, 371, 592, 602, 621, 624, 720, 734, 932, 934, 1248, 1264, 1280, 1282]}, "dispersion_cm-1": {"(ζ, 0, 0)": {"ζ = 0": [0, 0, 0, 67, 68, 73, 76, 84, 87, 87, 93, 99, 111, 122, 122, 134, 144, 166, 170, 177, 181, 195, 202, 204, 208, 211, 220, 222, 236, 237, 240, 244, 247, 254, 258, 261, 270, 274, 278, 299, 302, 308, 321, 323, 354, 359, 382, 394, 601, 602, 609, 617, 722, 727, 930, 931, 1236, 1245, 1294, 1299], "ζ = 1/4*": [53, 56, 72, 76, 86, 87, 87, 92, 96, 100, 110, 110, 117, 121, 135, 148, 153, 154, 162, 178, 185, 196, 203, 205, 208, 212, 217, 223, 227, 233, 238, 244, 246, 250, 252, 261, 264, 275, 283, 290, 297, 303, 318, 324, 344, 348, 369, 384, 595, 601, 619, 620, 720, 733, 930, 935, 1240, 1256, 1286, 1290], "ζ = 1/2": [73, 82, 84, 87, 90, 92, 93, 95, 102, 107, 115, 120, 129, 129, 138, 140, 156, 156, 179, 181, 186, 191, 200, 207, 215, 219, 228, 228, 230, 230, 236, 237, 243, 244, 249, 256, 266, 275, 281, 283, 286, 296, 317, 320, 336, 339, 364, 371, 593, 600, 621, 624, 721, 733, 932, 935, 1248, 1264, 1280, 1282]}, "(0, ζ, 0)": {"ζ = 0": [0, 0, 0, 67, 68, 73, 76, 84, 86, 87, 93, 99, 111, 122, 125, 134, 144, 170, 170, 172, 177, 199, 202, 204, 206, 211, 211, 220, 236, 237, 239, 244, 249, 254, 261, 267, 270, 274, 276, 302, 306, 319, 321, 332, 352, 359, 365, 394, 601, 601, 609, 617, 719, 727, 930, 931, 1232, 1236, 1294, 1323], "ζ = 1/4*": [29, 30, 54, 66, 72, 73, 80, 84, 86, 89, 89, 95, 114, 125, 129, 133, 143, 157, 164, 169, 178, 196, 200, 204, 208, 209, 218, 220, 234, 238, 243, 245, 246, 253, 258, 266, 271, 275, 281, 301, 307, 317, 322, 332, 351, 358, 367, 391, 601, 602, 609, 617, 719, 727, 930, 931, 1230, 1238, 1293, 1327], "ζ = 1/2": [48, 51, 59, 61, 74, 77, 78, 82, 88, 94, 100, 108, 114, 118, 128, 136, 139, 145, 156, 166, 178, 195, 200, 203, 207, 210, 219, 225, 233, 239, 240, 246, 247, 249, 259, 267, 270, 276, 285, 301, 310, 312, 326, 330, 351, 358, 368, 387, 602, 602, 610, 616, 719, 726, 930, 931, 1229, 1238, 1292, 1329]}, "(0, 0, ζ)": {"ζ = 0": [0, 0, 0, 67, 68, 73, 76, 84, 86, 87, 93, 99, 111, 122, 123, 134, 144, 166, 170, 173, 177, 196, 203, 204, 210, 211, 215, 220, 236, 237, 240, 244, 248, 254, 261, 267, 270, 274, 277, 288, 302, 315, 321, 323, 359, 362, 373, 394, 601, 601, 611, 617, 724, 727, 930, 931, 1236, 1239, 1294, 1318], "ζ = 1/4*": [20, 22, 39, 56, 60, 75, 83, 84, 86, 87, 94, 99, 106, 112, 125, 128, 153, 167, 170, 173, 177, 195, 202, 204, 211, 212, 215, 220, 237, 238, 240, 244, 247, 254, 260, 266, 269, 277, 280, 288, 299, 315, 320, 323, 359, 362, 374, 394, 601, 602, 611, 617, 723, 727, 930, 931, 1236, 1239, 1294, 1318], "ζ = 1/2": [39, 40, 42, 44, 72, 74, 79, 85, 86, 86, 87, 94, 100, 113, 122, 129, 158, 168, 170, 173, 177, 194, 201, 203, 211, 213, 215, 219, 237, 240, 240, 245, 245, 254, 259, 265, 269, 279, 284, 288, 296, 315, 320, 323, 358, 362, 374, 394, 601, 602, 611, 617, 723, 727, 930, 931, 1237, 1238, 1294, 1318]}}, "density_of_states": {"bin_width_cm-1": 100, "percent_of_modes": [15, 22, 30, 12, 0, 2, 5, 3, 0, 3, 0, 0, 6, 1]}, "mean_frequency_cm-1": 340, "mean_frequency_by_element_cm-1": {"Sm": 120, "B": 894, "O": 480, "S": 236}, "debye_temperature_of_the_mean_frequency_K": 653, "widest_gap_cm-1": 293, "branch_groups": [{"branches": 48, "range_cm-1": [0, 394], "kinetic_energy_percent": {"S": 37, "Sm": 37, "O": 23}}, {"branches": 4, "range_cm-1": [592, 625], "kinetic_energy_percent": {"O": 91}}, {"branches": 2, "range_cm-1": [717, 734], "kinetic_energy_percent": {"B": 73, "O": 26}}, {"branches": 2, "range_cm-1": [929, 935], "kinetic_energy_percent": {"O": 99}}, {"branches": 2, "range_cm-1": [1228, 1264], "kinetic_energy_percent": {"B": 74, "O": 26}}, {"branches": 2, "range_cm-1": [1280, 1339], "kinetic_energy_percent": {"B": 75, "O": 25}}], "zero_point_energy_meV_per_atom": 63.3, "vibrational_free_energy_meV_per_atom": {"50 K": 63, "100 K": 61, "200 K": 48, "298 K": 26, "600 K": -76, "1000 K": -268}, "vibrational_entropy_J_per_K_mol_atoms": {"50 K": 2.2, "100 K": 7.4, "200 K": 17.2, "298 K": 24.6, "600 K": 39.6, "1000 K": 51.7}, "isochoric_heat_capacity_J_per_K_mol_atoms": {"50 K": 4.6, "100 K": 10.9, "200 K": 17.1, "298 K": 19.8, "600 K": 22.9, "1000 K": 24.1}, "isochoric_specific_heat_at_298_K_J_per_g_K": 0.326, "mean_on_site_force_constant_N_per_m": {"Sm": 159, "B": 614, "O": 306, "S": 111}, "rms_displacement_along_one_axis_at_298_K_Å": {"Sm": 0.076, "B": 0.079, "O": 0.094, "S": 0.082}, "rms_displacement_along_one_axis_at_0_K_Å": {"Sm": 0.033, "B": 0.053, "O": 0.058, "S": 0.05}, "rms_displacement_by_axis_at_298_K_Å": {"Sm": {"a": 0.074, "b": 0.077, "c": 0.078}, "B": {"a": 0.08, "b": 0.077, "c": 0.08}, "O": {"a": 0.089, "b": 0.101, "c": 0.091}, "S": {"a": 0.084, "b": 0.081, "c": 0.081}}}, "structure": {"cell": {"a": 4.03, "b": 7.663, "c": 11.272, "alpha": 91.27, "beta": 91.21, "gamma": 90.53}, "sites": [["Sm", "2i", 0.2258, 0.2408, 0.0051], ["Sm", "2i", 0.2302, 0.6302, 0.677], ["Sm", "2i", 0.2636, 0.1397, 0.6481], ["B", "2i", 0.3912, 0.5587, 0.1483], ["O", "2i", 0.2657, 0.6261, 0.0451], ["O", "2i", 0.2787, 0.4017, 0.1892], ["O", "2i", 0.324, 0.365, 0.8027], ["S", "2i", 0.2372, 0.6261, 0.4172], ["S", "2i", 0.2524, 0.9402, 0.8606], ["S", "2i", 0.2535, 0.1159, 0.3949]], "relaxed_in": "r²SCAN", "starting_structure": "a calculated one from the Materials Project"}, "ground_state": {"method": "r²SCAN", "program": "our DFT code", "energy_above_hull_meV_per_atom": 0, "magnetic_order_without_4f_moments": "none"}, "notes_on_the_results": {"notes": ["The zone's boundary is listed only where a wave doubles the cell. The softest mode there has 76% of its kinetic energy on Sm and 12% on O, and moves the atoms mostly along b."]}, "run_times": {"this_property": ["Our DFT code, r²SCAN single point, 271 runs: from 12 s (20 atoms, 64 k-points) to 2.8 min (40 atoms, 32 k-points) on 16 vCPUs, summing to 3.8 h.", "Our DFT code, r²SCAN DFPT permittivity and Born charges with their ground state (20 atoms, 48 k-points, 240-point k-mesh for the field's response in a reduced basis): 5.5 min on 16 vCPUs (AMD EPYC).", "phonopy, phonon spectrum and thermal properties from given force constants (20 atoms): 9 s on 4 vCPUs (AMD EPYC).", "phonopy, phonon density of states from given force constants (20 atoms): 3 s on 4 vCPUs (AMD EPYC).", "phonopy, phonon dispersion from given force constants (20 atoms): 2 s on 4 vCPUs (AMD EPYC).", "Together these used 62 vCPU-hours."]}}